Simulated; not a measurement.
{"material": "amorphous Si₅₉Al₃₃Li₈ oxide", "family": "silicate glasses and oxynitrides", "design": {"base": "Si", "second": "Al", "second_percent": 33, "third": "Li", "third_percent": 8, "fourth": null, "fourth_percent": 0, "nitrogen": 0}, "nominal_atomic_percent": {"Al": 12.15, "Li": 2.95, "O": 63.17, "Si": 21.73}, "method": "One cell of this glass, which learned potentials quenched from the melt and DFT then relaxed. One cell's values scatter about the glass's. Springs kept the hot anions from pairing. So fast a quench leaves more disorder than a real glass has, and the composition may really crystallise or unmix. VASP then calculated the cells in r²SCAN+rVV10 at one k-point, without spin. A cell counts as relaxed if no force is over 0.15 eV/Å. A learned potential proposes how the ions follow a strain or a field, and directions in which it slides are pinned. That can leave one cell's modulus a fifth too high. The moduli are Voigt's averages, an upper bound. Neighbours are counted within 1.32 times the cation's usual distance to its three nearest anions, and their means are over the cations. The mean bond length averages each kind of bond's median. The formation energy is from the elements' crystals and molecules, whose runs had their own cutoff and k-meshes, with no correction. The electrons' responses are plain r²SCAN's. The spectrum is of independent electrons on a finer mesh, with the empty bands raised by HSE06's shift. Tauc's line is fitted where α is 30,000 to 200,000 per cm, and no gap is given where it ends well below the cells' lowest transitions. The index is at 633 nm, from ε∞ in a finite field, with that spectrum's dispersion.", "check_against_measurements": {"summary": "Against measurements on dense films and bulk glasses of oxides and oxynitrides, this method's mean error, and its root-mean-square error in a change, were: density 1% low and 5% (45 cases); Young's modulus 18% low and 21% (29 cases); index 1% high and 3% (34 cases); dielectric constant κ 3% low and 37% (76 cases); Tauc gap 13% low and 23% (31 cases, and 1 with no value). Over amorphous materials of all sorts, they were 1% high and 2% for 50 bond lengths, and 1% high and 13% for 53 coordination numbers. No formation energy or thermal conductivity was compared.", "properties": {"density": {"bar": "met", "least_change_taken_as_resolved": "12%"}, "Young's modulus": {"bar": "missed, with an error in a change of 21% (23% among films), against a bar of 11% and 64% for predicting no change", "least_change_taken_as_resolved": "26%"}, "refractive index": {"bar": "missed, with an error in a change of 4.1% among films, against a bar of 3.5% and 19% for predicting no change", "least_change_taken_as_resolved": "7%"}, "dielectric constant κ": {"bar": "missed, with an error in a change of 37% (45% among films), against a bar of 15% and 90% for predicting no change", "least_change_taken_as_resolved": "57%"}, "Tauc gap": {"bar": "missed, with an error in a change of 23%, against a bar of 9% and 39% for predicting no change", "least_change_taken_as_resolved": "26%"}, "mean bond length": {"bar": "missed, with an error in a change of 2.7% among films, against a bar of 2% and 22% for predicting no change", "least_change_taken_as_resolved": "4%"}, "mean coordination number": {"bar": "missed, with an error in a change of 13% (15% among films), against a bar of 10% and 69% for predicting no change", "least_change_taken_as_resolved": "17%"}}}, "atoms_in_the_cell": {"Al": 13, "Li": 3, "O": 65, "Si": 22}, "density_g_per_cm3": 2.56, "youngs_modulus_gpa": 90.652, "mean_coordination": 4.132, "mean_bond_length_angstrom": 1.716, "formation_energy_ev_per_atom": -2.998, "static_dielectric_constant": 5.817, "refractive_index": 1.548, "tauc_gap_ev": 6.539, "bulk_modulus_gpa": 59.988, "shear_modulus_gpa": 36.315, "electronic_dielectric_constant": 2.367, "hse06_gap_between_levels_at_gamma_ev": 6.109, "failures": [], "structure_from_the_learned_potential": {"cubic_cell_side_angstrom": 10.971, "positions_angstrom": {"Al": [[7.26, 8.235, 9.518], [6.402, 5.362, 3.872], [4.045, 2.082, 0.895], [2.369, 7.823, 6.268], [7.297, 3.169, 8.881], [8.119, 10.877, 8.769], [5.506, 0.321, 3.245], [2.833, 0.858, 3.756], [2.953, 10.576, 7.419], [8.766, 3.784, 4.501], [10.019, 2.941, 1.335], [6.541, 1.312, 0.221], [4.755, 8.668, 5.264]], "Li": [[0.724, 3.083, 3.306], [10.362, 7.333, 9.911], [6.127, 2.184, 5.924]], "O": [[2.796, 1.345, 1.995], [4.295, 0.561, 7.977], [10.529, 6.295, 5.525], [8.012, 0.448, 7.054], [0.27, 1.756, 1.644], [4.424, 1.111, 4.312], [1.21, 8.272, 5.095], [0.747, 8.556, 10.685], [0.1, 10.504, 4.387], [5.905, 5.288, 1.736], [6.621, 4.161, 10.259], [7.928, 0.599, 1.139], [4.895, 1.824, 10.3], [8.415, 6.952, 9.705], [5.842, 2.745, 7.9], [3.542, 9.174, 6.48], [6.348, 7.107, 3.568], [7.456, 9.109, 2.075], [9.573, 6.675, 3.131], [6.192, 8.423, 6.14], [1.99, 5.196, 4.673], [0.651, 2.133, 8.968], [9.158, 2.452, 8.126], [1.503, 4.65, 9.336], [3.334, 8.827, 10.743], [3.976, 3.745, 1.316], [1.765, 0.298, 6.395], [2.247, 2.43, 10.884], [8.36, 5.153, 1.22], [7.018, 3.682, 3.66], [5.286, 0.86, 1.528], [3.665, 7.194, 5.077], [8.1, 5.494, 4.751], [8.144, 2.741, 5.745], [6.936, 2.838, 1.309], [2.566, 10.103, 3.67], [7.292, 1.364, 9.587], [9.764, 0.259, 9.353], [4.839, 4.946, 4.584], [8.115, 6.801, 7.162], [10.421, 6.082, 8.497], [9.054, 2.69, 2.849], [7.809, 9.125, 8.028], [0.783, 4.453, 6.867], [10.362, 1.42, 6.038], [8.664, 8.202, 5.242], [9.622, 2.726, 10.642], [10.545, 3.967, 4.542], [5.619, 7.844, 9.777], [3.455, 5.982, 2.665], [0.764, 8.615, 2.501], [3.987, 6.23, 0.135], [7.032, 1.047, 3.614], [1.634, 10.856, 0.16], [1.463, 1.77, 4.354], [5.17, 8.153, 1.409], [3.248, 2.883, 8.544], [1.866, 6.755, 7.559], [10.31, 6.995, 0.821], [8.131, 4.586, 8.3], [9.782, 9.624, 1.118], [2.037, 9.824, 8.695], [5.39, 9.493, 3.689], [10.724, 4.515, 1.774], [7.683, 9.699, 10.419]], "Si": [[3.491, 5.758, 4.277], [7.69, 8.254, 6.592], [8.927, 1.694, 6.673], [4.528, 7.771, 10.939], [9.198, 6.749, 4.718], [6.135, 8.389, 2.658], [1.896, 3.067, 9.375], [1.574, 1.278, 0.913], [0.658, 0.744, 5.35], [9.763, 5.804, 1.774], [8.237, 10.022, 0.974], [10.915, 8.493, 1.146], [1.982, 9.536, 10.234], [8.747, 6.0, 8.416], [0.51, 4.98, 5.364], [1.162, 9.351, 3.924], [0.945, 5.533, 8.07], [4.24, 5.294, 1.429], [10.069, 1.834, 9.359], [6.968, 4.452, 0.782], [7.463, 2.339, 2.819], [4.616, 1.981, 8.64]]}}, "structure_relaxed_by_dft": {"cubic_cell_side_angstrom": 10.96, "positions_angstrom": {"Al": [[7.256, 8.236, 9.511], [6.393, 5.347, 3.862], [4.043, 2.08, 0.894], [2.375, 7.815, 6.262], [7.292, 3.162, 8.866], [8.11, 10.866, 8.769], [5.5, 0.318, 3.252], [2.831, 0.872, 3.753], [2.944, 10.562, 7.407], [8.749, 3.776, 4.496], [10.009, 2.938, 1.328], [6.534, 1.305, 0.221], [4.756, 8.658, 5.259]], "Li": [[0.715, 3.093, 3.293], [10.356, 7.339, 9.893], [6.084, 2.235, 5.854]], "O": [[2.797, 1.347, 1.995], [4.277, 0.559, 7.976], [10.517, 6.287, 5.533], [7.985, 0.437, 7.052], [0.268, 1.752, 1.641], [4.424, 1.132, 4.312], [1.216, 8.255, 5.085], [0.747, 8.538, 10.667], [0.091, 10.485, 4.37], [5.901, 5.282, 1.739], [6.617, 4.163, 10.239], [7.93, 0.61, 1.152], [4.892, 1.822, 10.289], [8.405, 6.949, 9.705], [5.839, 2.742, 7.883], [3.54, 9.172, 6.465], [6.338, 7.092, 3.57], [7.458, 9.094, 2.08], [9.563, 6.669, 3.132], [6.188, 8.43, 6.144], [1.987, 5.185, 4.677], [0.651, 2.141, 8.946], [9.134, 2.44, 8.114], [1.5, 4.654, 9.345], [3.328, 8.821, 10.741], [3.974, 3.74, 1.318], [1.747, 0.29, 6.393], [2.25, 2.423, 10.869], [8.356, 5.136, 1.228], [7.012, 3.668, 3.645], [5.283, 0.854, 1.531], [3.67, 7.183, 5.075], [8.087, 5.485, 4.746], [8.117, 2.741, 5.741], [6.928, 2.831, 1.297], [2.568, 10.105, 3.664], [7.288, 1.364, 9.582], [9.761, 0.257, 9.343], [4.829, 4.92, 4.572], [8.098, 6.793, 7.155], [10.412, 6.083, 8.487], [9.049, 2.686, 2.841], [7.824, 9.12, 8.027], [0.784, 4.439, 6.872], [10.331, 1.405, 6.028], [8.666, 8.202, 5.24], [9.618, 2.736, 10.621], [10.522, 3.96, 4.547], [5.612, 7.859, 9.76], [3.444, 5.984, 2.661], [0.779, 8.596, 2.493], [3.988, 6.225, 0.131], [7.033, 1.031, 3.618], [1.636, 10.841, 0.163], [1.452, 1.767, 4.35], [5.168, 8.149, 1.409], [3.248, 2.893, 8.531], [1.87, 6.749, 7.549], [10.299, 6.979, 0.82], [8.138, 4.576, 8.294], [9.779, 9.608, 1.114], [2.031, 9.808, 8.681], [5.386, 9.485, 3.691], [10.728, 4.502, 1.785], [7.673, 9.701, 10.415]], "Si": [[3.484, 5.748, 4.274], [7.69, 8.256, 6.589], [8.895, 1.683, 6.659], [4.525, 7.768, 10.928], [9.187, 6.74, 4.72], [6.131, 8.379, 2.661], [1.896, 3.072, 9.367], [1.575, 1.276, 0.914], [0.644, 0.738, 5.342], [9.761, 5.791, 1.78], [8.234, 10.015, 0.983], [10.91, 8.475, 1.144], [1.978, 9.524, 10.223], [8.739, 5.998, 8.412], [0.507, 4.967, 5.368], [1.168, 9.338, 3.915], [0.947, 5.53, 8.069], [4.234, 5.29, 1.428], [10.06, 1.834, 9.342], [6.96, 4.445, 0.778], [7.459, 2.318, 2.805], [4.612, 1.983, 8.629]]}}, "run_times": ["melt and quench on the learned potential PET-MAD-S 1.6 (with VASP's single points, to correct its pressure), 6 runs (98 to 103 atoms): 2,687 to 7,075 s each on 4 vCPUs (AMD EPYC, Intel Xeon).", "r²SCAN+rVV10 relaxation in VASP, 6 runs (98 to 103 atoms): 231 to 521 s each on 16 vCPUs (AMD EPYC, Intel Xeon).", "r²SCAN response to a field in VASP, 4 runs (98 to 103 atoms): 579 to 1,379 s each on 16 vCPUs (AMD EPYC, Intel Xeon).", "r²SCAN response to a field in VASP (again, by damped steps, as the Born charges had missed their sum rule), 3 runs (98 to 103 atoms): 840 to 1,505 s each on 16 vCPUs (AMD EPYC, Intel Xeon).", "r²SCAN+rVV10 force constants in VASP, 4 runs (98 to 103 atoms): 366 to 596 s each on 16 vCPUs (AMD EPYC, Intel Xeon).", "r²SCAN+rVV10 elastic constants in VASP, 6 runs (98 to 103 atoms): 586 to 974 s each on 16 vCPUs (AMD EPYC, Intel Xeon).", "HSE06 levels in VASP, 4 runs (98 to 103 atoms): 130 to 184 s each on 16 vCPUs (AMD EPYC, Intel Xeon).", "r²SCAN optical spectrum in VASP, 4 runs (98 to 103 atoms): 322 to 573 s each on 16 vCPUs (AMD EPYC, Intel Xeon)."]}